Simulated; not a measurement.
{"formula": "RhSi64", "space_group": "P-43m", "property": "altermagnetism and spin splitting", "method": {"name": "r²SCAN", "program": "dft", "known_error": "Its classing of a given order agreed with a second analysis for all 137 antiferromagnets in our tests, so it is as sure as the calculated order and structure."}, "notes": ["In the calculated order, spins are opposed in all of the Rh–Rh pairs at 10.90 Å and in none at 15.41 Å. The real crystal's pattern can be another."], "caution": "The crystal's structure or ground state is in some doubt; see the notes after the results.", "structure": {"cell": {"a": 10.897}, "sites": [["Rh", "1a", 0, 0, 0], ["Si", "4e", 0.1297, 0.1297, 0.1297], ["Si", "4e", 0.2527, 0.2527, 0.2527], ["Si", "4e", 0.6249, 0.6249, 0.6249], ["Si", "4e", 0.7497, 0.7497, 0.7497], ["Si", "6f", 0.2496, 0, 0], ["Si", "6g", 0.2501, 0.5, 0.5], ["Si", "12h", 0.2496, 0.5, 0], ["Si", "12i", 0.125, 0.125, 0.6257], ["Si", "12i", 0.3757, 0.3757, 0.1247]], "relaxed_in": "r²SCAN", "starting_structure": "a calculated one from the Open Quantum Materials Database"}, "values": {"is_altermagnet": false, "largest_spin_moment_within_a_sphere_μB": 0.36}, "ground_state": {"method": "r²SCAN", "program": "dft", "energy_above_hull_meV_per_atom": 42, "magnetic_order": "antiferromagnetic", "kind_of_order_is_decided_in_this_method": false}, "notes_on_the_results": {"notes": ["It isn't an altermagnet, since a translation takes one spin's atoms to the other's, which makes the two spins' bands the same at every k-point. None of the orders that were searched is one.", "The remaining notes are on the crystal's structure and ground state.", "The magnetic order is undecided, since the lowest states are too close to rank with confidence. DFT often gives a metal weak moments that the real one lacks, so this one's may not be real.", "The ground state's Fermi level lies about 0.2 eV below a gap of about 0.4 eV, with 2 holes between them for every 130 atoms.", "The ground state leaves out spin–orbit coupling, which is strong on Rh, and can change or remove the moments, and with them the order and any gap."]}}